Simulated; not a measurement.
{"formula": "CeTh2O6", "space_group": "P-3m1", "property": "orbital make-up of the electronic states", "method": {"name": "r²SCAN, with Löwdin's projections of the states", "program": "our DFT code", "known_error": "In our tests on 61 crystals, our DFT code and VASP agreed within 0.05 eV on a centre and 1 point on a share nine times in ten, but another choice of orbitals often changes a share by 10 to 60% of itself, and typically moves a centre by 0.1 eV, or by 0.3 for an early metal's d and 0.7 for a metal's p."}, "notes": ["Our DFT code projects the states on free atoms' orbitals, made orthogonal by Löwdin's method, and our own script averages over energy, so counts and shares are approximate.", "A shell's centre is the mean energy of the middle 80% of its filled states, over all its element's atoms, and its marks are the means around their 10% and 90% points. Its count includes its share of the bonds, so a formally empty shell has one too.", "What a shell has below the lowest energy that is counted, as in the 2s bands of N, O and F, is left out, so its count can be short.", "Energies are from the valence-band top, and states are counted down to −12 eV. A shell may have gaps between its marks, so its centre is a mean and needn't be a level. Weight in a distant band can pull a mark far out, and the centre too.", "The shares of the highest filled and the lowest empty state are means over any states that are degenerate with them. Those within 0.3 eV can differ, since a flatter band nearby can outweigh that state.", "In reality the 5f states of Th are much changed by spin–orbit coupling and by correlation, which are left out, so their figures are only a rough guide.", "The rest of the states lies in shells that aren't named, such as most elements' outer s, or in no orbital, as between the atoms. Most metals' empty p shells aren't projected on, so their neighbours' counts and shares take in part of that weight.", "The d shells of Ce and Th are wide enough to take in part of the neighbours' states, so their weight in the filled states can be too high.", "The f shell of Th is empty in the free atom, so its count is mixed in from other states, and its weight in the filled states depends much on the projection.", "These states are calculated without spin–orbit coupling, which would split Ce 4f, Th 5f and Th 6d.", "The remaining notes are on the crystal's structure and ground state.", "The gap in r²SCAN is typically 20 to 30% too narrow, by our tests.", "With spin–orbit coupling a gap in r²SCAN is usually too narrow, so it needn't be nearer the real one than the gap without."], "values": {"filled_shells": {"Ce 5d": {"electrons_per_atom": 1.3, "centre_eV": -2.4, "lower_mark_eV": -3.3, "upper_mark_eV": -1.0}, "Ce 4f": {"electrons_per_atom": 0.9, "centre_eV": -0.93, "lower_mark_eV": -2.1, "upper_mark_eV": -0.3}, "Th 6d": {"electrons_per_atom": 1.3, "centre_eV": -2.56, "lower_mark_eV": -3.5, "upper_mark_eV": -1.2}, "Th 5f": {"electrons_per_atom": 0.6, "centre_eV": -1.26, "lower_mark_eV": -2.6, "upper_mark_eV": -0.4}, "O 2p": {"electrons_per_atom": 4.7, "centre_eV": -1.59, "lower_mark_eV": -3.1, "upper_mark_eV": -0.3}}, "shares_within_0.3_eV_of_the_valence_band_top_percent": {"O 2p": 87, "Ce 4f": 4, "Th 5f": 3, "Ce 5d": 1, "Th 6d": 1, "the rest": 4}, "shares_within_0.3_eV_of_the_conduction_band_bottom_percent": {"Ce 4f": 96, "O 2p": 2}, "shares_of_the_highest_filled_state_percent": {"O 2p": 89, "Ce 4f": 3, "Th 5f": 3, "the rest": 4}, "shares_of_the_lowest_empty_state_percent": {"Ce 4f": 98, "Th 6d": 1, "O 2p": 1}}, "structure": {"cell": {"a": 3.928, "c": 9.596}, "sites": [["Ce", "1a", 0, 0, 0], ["Th", "2d", "1/3", "2/3", 0.3297], ["O", "2c", 0, 0, 0.2446], ["O", "2d", "1/3", "2/3", 0.0793], ["O", "2d", "1/3", "2/3", 0.585]], "relaxed_in": "r²SCAN", "starting_structure": "a calculated one from the Alexandria database"}, "ground_state": {"method": "r²SCAN", "program": "our DFT code", "energy_above_hull_meV_per_atom": 7, "magnetic_order": "none"}, "run_times": {"this_property": ["Our DFT code, r²SCAN single point with density of states (9 atoms, 192 k-points, 1,536-point k-mesh for the density of states): 19 s on 16 vCPUs (Intel Xeon)."]}}